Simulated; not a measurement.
{"formula": "BaCo2Sn8", "space_group": "Cccm", "property": "Mössbauer parameters", "of": {"nucleus": "119Sn"}, "method": {"name": "r²SCAN", "program": "dft", "known_error": "In our tests its isomer shifts missed 27 measured ones by 0.12 mm/s on average, and its splittings were typically a quarter off, and too large for tin(II)."}, "notes": ["The parameters are for atoms at rest. Velocities are for the γ ray of 23.87 keV. The splitting has the sign of eQVzz, for the excited level's tabulated quadrupole moment Q of −132 mb (Stone, IAEA, INDC(NDS)-0833, 2021). A site's number counts its element's sites in the structure's order.", "The isomer shift is against CaSnO₃ or SnO₂, from the density at the nucleus by a straight line that is fitted to the measured shifts of 27 sites. How well it ranks similar crystals hasn't been tested.", "Spin–orbit coupling is left out, which can move the gradients at and beside Sn. In our tests it moved some heavy elements' by next to nothing, and Bi's in Bi₂Se₃ by over half.", "The remaining notes are on the crystal's structure and ground state.", "r²SCAN puts the magnetic metals Cr, Fe and Co too low in energy beside many of their compounds, so one that has been made can seem unstable, most of all where that element is among its competing phases. r²SCAN puts grey tin, the reference for Sn, about 0.1 eV per atom too far below white tin, the metal (against the real difference in Mehl et al., arXiv:2010.07168). So a metal's formation energy can be about 0.1 eV too high for each Sn atom, as our fit to measured intermetallics also finds, with a wide scatter. That changes its energy above the hull only where elemental Sn is a competing phase."], "values": {"sites": {"Sn1": {"isomer_shift_mm_per_s": 2.82, "quadrupole_splitting_mm_per_s": -0.71, "Vzz_1e21_V_per_m2": 8.5, "asymmetry": 0.22, "Vzz_axis": "along b (towards a neighbouring Sn)"}, "Sn2": {"isomer_shift_mm_per_s": 2.01, "quadrupole_splitting_mm_per_s": 1.98, "Vzz_1e21_V_per_m2": -22.5, "asymmetry": 0.62, "Vzz_axis": "along b"}, "Sn3": {"isomer_shift_mm_per_s": 2.33, "quadrupole_splitting_mm_per_s": -1.78, "Vzz_1e21_V_per_m2": 20.6, "asymmetry": 0.49, "Vzz_axis": "at 77° to its shortest bond (to Co)"}, "Sn4": {"isomer_shift_mm_per_s": 2.09, "quadrupole_splitting_mm_per_s": 1.72, "Vzz_1e21_V_per_m2": -19.5, "asymmetry": 0.64, "Vzz_axis": "at 23° to its shortest bond (to Co)"}, "Sn5": {"isomer_shift_mm_per_s": 2.15, "quadrupole_splitting_mm_per_s": -1.91, "Vzz_1e21_V_per_m2": 21.9, "asymmetry": 0.57, "Vzz_axis": "at 78° to its shortest bond (to Co)"}, "Sn6": {"isomer_shift_mm_per_s": 2.28, "quadrupole_splitting_mm_per_s": 1.56, "Vzz_1e21_V_per_m2": -18.3, "asymmetry": 0.42, "Vzz_axis": "at 20° to its shortest bond (to Co)"}, "Sn7": {"isomer_shift_mm_per_s": 2.36, "quadrupole_splitting_mm_per_s": 1.33, "Vzz_1e21_V_per_m2": -15.7, "asymmetry": 0.4, "Vzz_axis": "towards a neighbouring Co"}}, "mean_isomer_shift_mm_per_s": 2.28}, "structure": {"cell": {"a": 10.371, "b": 15.044, "c": 13.965}, "sites": [["Ba", "8l", 0.0535, 0.1539, 0], ["Co", "16m", 0.0761, 0.3543, 0.3299], ["Sn", "4a", 0, 0, 0.25], ["Sn", "4b", 0, 0.5, 0.25], ["Sn", "8h", 0, 0.208, 0.25], ["Sn", "8k", 0.25, 0.25, 0.3937], ["Sn", "8l", 0.0139, 0.5963, 0], ["Sn", "16m", 0.1834, 0.3479, 0.1631], ["Sn", "16m", 0.2361, 0.0419, 0.3856]], "relaxed_in": "r²SCAN", "starting_structure": "a calculated one from the Materials Project"}, "ground_state": {"method": "r²SCAN", "program": "dft", "energy_above_hull_meV_per_atom": 37, "magnetic_order": "none"}, "notes_on_the_results": {"notes": ["By Löwdin's projections, Sn2's valence shell holds 1.48 s and 2.59 p electrons, of which the p orbital along the axis of Vzz holds 1.01 electrons, and the two across it 0.79 each on average; Sn3's valence shell holds 1.52 s and 2.57 p electrons, of which the p orbital along the axis of Vzz holds 0.71 electrons, and the two across it 0.93 each on average; Sn5's valence shell holds 1.48 s and 2.57 p electrons, of which the p orbital along the axis of Vzz holds 0.71 electrons, and the two across it 0.93 each on average. These counts move charge from anions to cations, so they compare only between sites with like neighbours, and to about 0.03 electron. In our tests such counts followed large changes of a gradient, but not always those of about 10%. In a few test crystals an s electron was worth about +3.6 mm/s of shift, and a p electron −0.4."]}, "run_times": {"this_property": ["r²SCAN single point with electric field gradients, 2 runs (44 atoms): 73 s (48 k-points) and 91 s (96 k-points) on 16 vCPUs (AMD EPYC).", "r²SCAN single point (44 atoms, 96 k-points): 2.2 min on 16 vCPUs (AMD EPYC).", "Together these used 79 vCPU-minutes."]}}